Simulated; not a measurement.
{"material": "amorphous SiO₂/largely crystalline HfO₂ with an oxide layer of 50% Ga and 50% Li", "family": "dipole layers between amorphous silica and largely crystalline hafnia", "design": {"dopant": "Li", "codopant": "Ga", "share": 50}, "added_cations_1e14_per_cm2": {"Ga": 3.63, "Li": 3.63}, "method": "Learned potentials made this structure. NEP89 quenched the two films, and PET-MAD relaxed them, and then, with every mass set to 25 u, melted the middle of the stack at 5000 K, held it at 3200 K for 4.5 ps, cooled it to 1400 K in 9 ps and then to 100 K, and relaxed it. r²SCAN at 500 eV (PAW, Γ point, dipole correction) then relaxed it for up to 12 steps, towards 0.12 eV/Å. Atoms tagged 0 stayed where the potentials put them, and those tagged 2 moved as one body. The undoped stacks' and crystalline oxides' values were calculated beforehand in the DFT code, with the same PAW files. A threshold shift is the vacuum step of a blank, which is the same stack with a layer of HfO₂, less this stack's.", "check_against_measurements": "This method missed its check: for six elements, differences between mean shifts were 0.32 V off, where 0.25 was allowed and predicting no change gives 0.44. That supports a large change's direction, and not its size. The other quantities are unchecked. No measured shift was compared for Ga. No measured shift was compared for Li.", "limits": "There is no silicon channel, gate metal or fixed charge, and the layer was put at the interface by hand. The potentials have no explicit long-range electrostatics. PET-MAD's energies favour large dipoles more than r²SCAN's do, so it probably exaggerates differences between layers. The slab's free faces can set its gap. The melt's height is fixed by an assumed volume for each oxide, which the added thickness mostly repeats.", "note": "This is one small glass. Its step scatters from glass to glass by 0.6 to 1.2 V, depending on the layer, so only the mean of many is a prediction. A state's shares are as the DFT code divides it among the atoms, and another division would give other shares.", "zero_of_the_shifts": "The blank only adds HfO₂ to HfO₂, which should shift nothing, yet its vacuum step lies 0.26 ± 0.05 V from that of the stack with no layer, for an unknown cause. So the zero of these shifts is unsure by about that much, and those from the blank were mostly more negative than the measured ones.", "threshold_shift_of_all_cells_V": {"mean": -0.603, "standard_error": 0.082, "cells": 127, "mean_from_the_stack_with_no_layer": -0.336}, "r2SCAN": {"vacuum_step_hafnia_less_silica_eV": -0.206, "slab_gap_eV": 4.11, "highest_filled_state_shares": {"O": 0.95, "Si": 0.0, "Hf": 0.05, "Ga": 0.0, "Li": 0.0}, "lowest_empty_state_shares": {"O": 0.53, "Si": 0.03, "Hf": 0.22, "Ga": 0.21, "Li": 0.01}, "threshold_shift_V": -1.189, "largest_force_left_eV_per_angstrom": 0.066, "dopants": {"Ga": {"effective_coordination_number": 4.3, "oxygen_bond_angstrom": 1.883, "share_of_its_oxygens_on_Si": 0.25, "share_of_its_oxygens_on_Hf": 0.75}, "Li": {"effective_coordination_number": 3.55, "oxygen_bond_angstrom": 2.018, "share_of_its_oxygens_on_Si": 0.5, "share_of_its_oxygens_on_Hf": 0.88}}, "Si_O_Si_bridges": 40, "oxygens_on_one_Si": 16, "O_O_bonds": 0}, "structure_from_the_learned_potentials": {"cell_angstrom": [10.5, 10.5, 28.0], "elements": "O O Si O Si O O O O O Si Si O O O O O O O Si O O Si O O O O O Si O O O O Si O Si O Si O O Si O O O Si O O O Si O Si Si Si Si Si O O O O O O O O O Si Si Si Si O Si O Si O O O Hf O O O O O O O Hf Hf O O O O O Hf Hf O O O O O O Hf Hf O O Hf O Hf O O Hf Hf O Hf Hf O O Hf O Hf O O Hf O O O O O O Hf O Hf O O Hf O O O Hf O Hf Hf O O Hf Hf O Ga Li Ga O O Ga Li Li O O O Li O O Ga O", "tags": "1110110010000111110001001100101010111010100110110100000000110000011111112122121211122221112122111121111112211221122212222121222211221112112221121111111111111111", "positions_angstrom": [[0.934, 2.145, 12.577], [10.074, 4.038, 8.984], [1.24, 0.687, 9.191], [2.556, 7.418, 8.661], [0.048, 2.231, 13.906], [3.499, 9.306, 14.049], [2.048, 0.667, 7.834], [3.734, 3.728, 5.9], [1.439, 9.64, 9.809], [0.396, 8.59, 7.616], [4.088, 7.032, 8.311], [5.14, 9.681, 6.782], [4.251, 5.845, 7.223], [8.173, 9.556, 13.39], [2.602, 6.724, 14.166], [6.102, 7.097, 12.155], [0.199, 7.324, 9.869], [1.198, 6.729, 12.122], [7.866, 5.01, 7.512], [4.957, 4.532, 6.585], [5.914, 10.472, 7.983], [8.045, 0.062, 9.501], [1.022, 4.642, 8.474], [4.654, 8.32, 7.521], [3.285, 3.174, 12.109], [4.057, 8.269, 11.528], [7.579, 8.41, 7.812], [7.849, 2.363, 8.251], [6.752, 9.99, 14.093], [9.134, 9.117, 5.74], [5.579, 0.225, 13.198], [1.551, 3.405, 7.562], [7.517, 4.355, 9.853], [1.189, 8.236, 8.965], [3.166, 6.389, 16.701], [0.564, 6.055, 10.819], [6.094, 8.56, 14.513], [7.139, 3.821, 8.331], [3.077, 0.554, 12.211], [9.204, 5.132, 5.368], [2.319, 1.952, 11.772], [6.347, 9.361, 5.706], [3.873, 10.435, 6.109], [1.632, 5.185, 9.88], [3.41, 5.759, 15.268], [7.524, 7.031, 5.625], [6.319, 8.81, 10.074], [10.235, 1.06, 8.802], [2.306, 0.413, 6.25], [1.91, 1.72, 10.224], [7.704, 5.474, 5.963], [7.001, 9.549, 8.806], [0.225, 5.644, 5.756], [2.143, 3.384, 6.02], [7.676, 8.526, 6.187], [5.615, 3.677, 7.802], [6.231, 4.824, 5.556], [2.024, 1.841, 5.517], [4.934, 6.668, 9.631], [8.964, 2.414, 10.644], [0.423, 7.21, 5.3], [0.58, 5.734, 7.35], [1.295, 9.807, 5.585], [1.266, 4.502, 5.192], [0.193, 8.676, 6.025], [5.418, 7.696, 10.813], [9.07, 4.017, 10.259], [8.758, 1.488, 9.299], [9.769, 5.13, 11.24], [3.961, 0.261, 13.596], [0.105, 0.795, 14.668], [1.006, 6.963, 13.731], [9.307, 6.876, 20.974], [2.239, 2.793, 17.416], [7.558, 9.628, 22.747], [5.81, 8.339, 22.368], [2.336, 0.268, 17.026], [2.312, 4.356, 20.784], [5.814, 3.316, 13.78], [4.061, 1.946, 22.806], [0.559, 3.126, 15.211], [7.458, 2.909, 18.664], [7.571, 5.488, 19.063], [9.314, 3.097, 22.372], [0.559, 0.512, 21.273], [5.816, 4.347, 20.787], [0.563, 1.946, 22.801], [5.69, 0.379, 17.386], [7.708, 0.196, 18.98], [9.43, 5.471, 17.044], [9.308, 8.34, 22.366], [9.408, 9.677, 18.639], [4.055, 9.63, 22.742], [7.559, 7.188, 22.794], [4.266, 5.57, 19.164], [8.541, 8.096, 15.844], [6.161, 8.0, 17.859], [8.885, 7.742, 18.452], [7.559, 5.757, 21.268], [7.403, 1.43, 17.175], [0.803, 8.377, 17.939], [5.542, 2.892, 16.81], [7.618, 6.859, 17.112], [4.277, 2.905, 19.047], [2.266, 9.592, 18.641], [4.057, 7.19, 22.794], [4.059, 4.385, 22.739], [9.363, 4.49, 15.149], [0.79, 1.685, 16.745], [0.555, 9.631, 22.738], [4.058, 5.759, 21.268], [6.192, 4.321, 15.415], [0.105, 5.801, 14.342], [7.564, 1.944, 22.808], [4.06, 0.512, 21.28], [0.561, 4.386, 22.735], [4.587, 7.724, 13.486], [5.813, 9.598, 20.789], [2.31, 6.878, 20.97], [5.814, 3.094, 22.374], [2.312, 1.626, 20.985], [0.432, 8.411, 14.103], [5.809, 6.872, 20.977], [3.937, 0.343, 19.168], [2.307, 9.602, 20.784], [9.312, 4.351, 20.784], [2.312, 3.098, 22.37], [5.813, 1.623, 20.992], [3.954, 1.699, 17.542], [9.165, 3.014, 13.611], [9.31, 1.626, 20.988], [7.561, 0.509, 21.281], [0.403, 5.424, 19.145], [9.933, 2.618, 17.805], [5.896, 5.533, 17.086], [2.308, 8.342, 22.363], [3.867, 8.415, 18.623], [5.767, 4.138, 18.703], [0.559, 5.761, 21.262], [7.564, 4.384, 22.742], [9.304, 9.601, 20.787], [9.155, 4.146, 18.743], [9.481, 9.547, 14.921], [0.56, 7.19, 22.79], [10.489, 6.786, 18.059], [7.412, 2.216, 13.834], [4.513, 6.861, 17.892], [7.327, 0.566, 15.174], [4.915, 6.057, 14.644], [4.003, 3.109, 13.78], [2.64, 4.049, 18.924], [7.449, 7.26, 13.747], [3.673, 1.472, 14.618], [3.306, 4.18, 15.094], [9.378, 0.149, 16.845], [2.595, 9.36, 11.447], [0.556, 0.271, 19.143], [7.687, 5.667, 14.996], [5.475, 9.552, 18.734], [7.886, 3.219, 15.933]]}, "structure_after_r2SCAN": {"cell_angstrom": [10.5, 10.5, 28.0], "elements": "O O Si O Si O O O O O Si Si O O O O O O O Si O O Si O O O O O Si O O O O Si O Si O Si O O Si O O O Si O O O Si O Si Si Si Si Si O O O O O O O O O Si Si Si Si O Si O Si O O O Hf O O O O O O O Hf Hf O O O O O Hf Hf O O O O O O Hf Hf O O Hf O Hf O O Hf Hf O Hf Hf O O Hf O Hf O O Hf O O O O O O Hf O Hf O O Hf O O O Hf O Hf Hf O O Hf Hf O Ga Li Ga O O Ga Li Li O O O Li O O Ga O", "tags": "1110110010000111110001001100101010111010100110110100000000110000011111112122121211122221112122111121111112211221122212222121222211221112112221121111111111111111", "positions_angstrom": [[1.05, 1.968, 12.634], [10.072, 4.042, 8.974], [1.252, 0.68, 9.202], [2.556, 7.418, 8.661], [0.154, 2.037, 13.955], [3.524, 9.162, 13.994], [2.048, 0.667, 7.834], [3.734, 3.728, 5.9], [1.44, 9.633, 9.807], [0.396, 8.59, 7.616], [4.088, 7.032, 8.311], [5.14, 9.681, 6.782], [4.251, 5.845, 7.223], [8.205, 9.297, 13.398], [2.664, 6.541, 14.179], [6.148, 7.039, 12.131], [0.221, 7.314, 9.884], [1.232, 6.667, 12.14], [7.866, 5.01, 7.512], [4.957, 4.532, 6.585], [5.914, 10.472, 7.983], [8.05, 0.061, 9.492], [1.022, 4.642, 8.474], [4.654, 8.32, 7.521], [3.362, 3.086, 12.113], [4.074, 8.182, 11.532], [7.579, 8.41, 7.812], [7.849, 2.363, 8.251], [6.81, 9.797, 14.104], [9.134, 9.117, 5.74], [5.653, 0.055, 13.211], [1.551, 3.405, 7.562], [7.519, 4.353, 9.848], [1.189, 8.236, 8.965], [3.292, 6.215, 16.705], [0.58, 6.037, 10.827], [6.098, 8.408, 14.564], [7.139, 3.821, 8.331], [3.19, 0.449, 12.146], [9.204, 5.132, 5.368], [2.409, 1.856, 11.775], [6.347, 9.361, 5.706], [3.873, 10.435, 6.109], [1.642, 5.169, 9.878], [3.516, 5.592, 15.266], [7.524, 7.031, 5.625], [6.311, 8.804, 10.066], [10.247, 1.062, 8.814], [2.306, 0.413, 6.25], [1.938, 1.699, 10.232], [7.704, 5.474, 5.963], [7.001, 9.549, 8.806], [0.225, 5.644, 5.756], [2.143, 3.384, 6.02], [7.676, 8.526, 6.187], [5.615, 3.677, 7.802], [6.231, 4.824, 5.556], [2.024, 1.841, 5.517], [4.958, 6.648, 9.606], [8.973, 2.418, 10.639], [0.423, 7.21, 5.3], [0.58, 5.734, 7.35], [1.295, 9.807, 5.585], [1.266, 4.502, 5.192], [0.193, 8.676, 6.025], [5.441, 7.658, 10.809], [9.072, 4.018, 10.254], [8.764, 1.488, 9.301], [9.776, 5.121, 11.238], [4.024, 0.11, 13.556], [0.165, 0.592, 14.688], [1.066, 6.798, 13.766], [9.441, 6.611, 21.005], [2.339, 2.562, 17.465], [7.691, 9.364, 22.779], [5.944, 8.075, 22.399], [2.461, 0.041, 17.054], [2.445, 4.091, 20.815], [5.912, 3.132, 13.792], [4.195, 1.681, 22.838], [0.656, 2.918, 15.268], [7.559, 2.672, 18.686], [7.699, 5.237, 19.08], [9.447, 2.832, 22.403], [0.692, 0.247, 21.305], [5.949, 4.083, 20.818], [0.697, 1.681, 22.832], [5.838, 0.154, 17.432], [7.857, -0.044, 19.023], [9.564, 5.225, 17.071], [9.442, 8.076, 22.398], [9.543, 9.422, 18.686], [4.188, 9.365, 22.773], [7.692, 6.923, 22.826], [4.38, 5.329, 19.188], [8.574, 7.885, 15.846], [6.302, 7.767, 17.914], [9.027, 7.492, 18.451], [7.693, 5.492, 21.299], [7.555, 1.198, 17.229], [0.948, 8.115, 18.011], [5.622, 2.675, 16.836], [7.73, 6.622, 17.143], [4.388, 2.66, 19.094], [2.396, 9.356, 18.671], [4.19, 6.925, 22.825], [4.193, 4.12, 22.771], [9.458, 4.289, 15.174], [0.909, 1.45, 16.791], [0.688, 9.366, 22.77], [4.191, 5.494, 21.299], [6.276, 4.1, 15.451], [0.176, 5.602, 14.324], [7.697, 1.679, 22.84], [4.193, 0.247, 21.311], [0.694, 4.122, 22.766], [4.639, 7.576, 13.488], [5.947, 9.334, 20.82], [2.444, 6.614, 21.001], [5.947, 2.829, 22.406], [2.446, 1.361, 21.017], [0.487, 8.226, 14.194], [5.942, 6.607, 21.009], [4.067, 0.098, 19.194], [2.44, 9.337, 20.815], [9.445, 4.086, 20.816], [2.446, 2.833, 22.401], [5.946, 1.358, 21.024], [4.07, 1.472, 17.585], [9.279, 2.825, 13.636], [9.444, 1.362, 21.019], [7.694, 0.244, 21.312], [0.532, 5.155, 19.173], [9.994, 2.347, 17.816], [5.995, 5.313, 17.115], [2.442, 8.077, 22.394], [3.997, 8.176, 18.654], [5.87, 3.893, 18.736], [0.692, 5.496, 21.293], [7.697, 4.12, 22.774], [9.437, 9.337, 20.819], [9.268, 3.898, 18.779], [9.5, 9.364, 14.954], [0.693, 6.926, 22.821], [10.625, 6.527, 18.098], [7.533, 2.034, 13.919], [4.634, 6.626, 17.923], [7.461, 0.336, 15.184], [5.007, 5.896, 14.625], [4.099, 2.955, 13.774], [2.754, 3.808, 18.962], [7.545, 7.109, 13.853], [3.728, 1.314, 14.579], [3.428, 4.008, 15.118], [9.477, -0.116, 16.88], [2.598, 9.257, 11.483], [0.688, 0.029, 19.161], [7.778, 5.45, 15.045], [5.603, 9.313, 18.768], [7.969, 2.999, 15.94]]}, "run_times": ["melt and quench of 2 cells with the learned potential PET-MAD, 64 runs (160 atoms): 3,092 to 6,317 s each on 4 vCPUs (AMD EPYC, Intel Xeon).", "r²SCAN relaxation, 128 runs (160 atoms): 94 to 675 s each on 16 vCPUs (AMD EPYC, Intel Xeon).", "HSE06 single point, 4 runs (160 atoms): 408 to 799 s each on 16 vCPUs (AMD EPYC, Intel Xeon)."]}